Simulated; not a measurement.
{"formula": "CaFe3O(PO4)3", "space_group": "P2_1/m", "property": "vacancy", "of": {"defect": "P vacancy", "site": ["P", "2e", 0.6824, 0.25, 0.1124], "charge": 0}, "method": {"name": "r²SCAN+U (U = 2.5 eV on Fe) supercell, relaxed in a fixed cell", "program": "dft", "known_error": ""}, "notes": ["It is in a ferrimagnetic supercell of 80 atoms that repeats every 9.9 Å.", "No start put an electron or a hole on a chosen atom, so a lower state in which one is trapped may have been missed.", "In the compound the chemical potential of P is at most its element's, and wherever it is lower, the vacancy costs less by as much.", "Only the neutral defect was calculated, though in a crystal with a gap a charged one may cost less.", "An element's sites are numbered in the order in which the structure lists them.", "The remaining notes are on the crystal's structure and ground state.", "In our tests on oxides, the gap in r²SCAN with a U missed measured ones by 0.5 eV on average, and was about as often too wide as too narrow.", "r²SCAN+U can choose the wrong magnetic order, or give one to a crystal that really has none."], "caution": "The crystal's structure or ground state is in some doubt; see the notes after the results.", "structure": {"cell": {"a": 7.563, "b": 6.343, "c": 10.166, "beta": 99.98}, "sites": [["Ca", "2e", 0.3407, 0.25, 0.8043], ["Fe", "2a", 0, 0, 0], ["Fe", "2e", 0.3504, 0.25, 0.2016], ["Fe", "2e", 0.7862, 0.25, 0.436], ["P", "2e", 0.217, 0.25, 0.4895], ["P", "2e", 0.6824, 0.25, 0.1124], ["P", "2e", 0.7359, 0.25, 0.7613], ["O", "2e", 0.0257, 0.25, 0.4085], ["O", "2e", 0.1236, 0.25, 0.093], ["O", "2e", 0.3502, 0.25, 0.3938], ["O", "2e", 0.4928, 0.25, 0.0306], ["O", "2e", 0.6387, 0.25, 0.2562], ["O", "2e", 0.7874, 0.25, 0.6238], ["O", "2e", 0.9132, 0.25, 0.8669], ["O", "4f", 0.211, 0.549, 0.9055], ["O", "4f", 0.2479, 0.0606, 0.5865], ["O", "4f", 0.3797, 0.5616, 0.213]], "relaxed_in": "r²SCAN+U (U = 2.5 eV on Fe)", "starting_structure": "a measured one from the Crystallography Open Database"}, "values": {"formation_energy_with_its_atom_put_in_its_element_eV": 11.98, "the_same_with_no_atom_moved_eV": 15.95, "element_as": "black P (space group Cmce; measured enthalpies usually start from red P or else from white P, which lies higher)", "change_of_net_moment_muB": -1.0}, "ground_state": {"method": "r²SCAN+U", "program": "dft", "energy_above_hull_meV_per_atom": 0, "magnetic_order": "ferrimagnetic", "kind_of_order_is_decided_in_this_method": false}, "notes_on_the_results": {"notes": ["Of the sites that DFT relaxed, the cheapest is P2.", "Relaxing moves the nearest atoms: 4 O by between 0.86 Å inwards and 0.14 Å outwards. That counts only the distance from the site, and the whole move is up to 1.64 Å. The distances that shorten by 0.4 Å or more, to under 3.6 Å, are 2 O–O from 2.56 to 1.35 Å, 1 Fe–Fe from 3.72 to 3.31 Å, 2 Fe–O from 4.21 to 2.92 Å, 1 O–P from 3.55 to 3.08 Å, 1 O–O from 3.84 to 2.76 Å and 1 O–O from 4.70 to 3.16 Å.", "The crystal's gap in r²SCAN+U is 2.34 eV, and the vacancy leaves 2.0 electrons in it, about 0.4 eV above the valence band, and 1.0 empty states in it, about 1.4 eV above the valence band. Further filled levels lie up to about 0.1 eV above the valence band.", "A learned potential (PET-OMat) gave DFT its first guesses. It also pushed the atoms around this vacancy to look for other minima, and the lowest that it reached in that way led DFT to the form that counts. Such a search can miss a still lower one. 27 further starting structures for DFT had a new bond or two between the vacancy's anions, or one anion moved into the empty site. Those gave no clearly lower form. Also relaxed: P3 from a pushed guess, 0.11 eV higher (its largest move is O's 1.78 Å, its shortest new contact is O–O at 1.33 Å and its highest filled level lies about 0.5 eV above the valence band); P1 from a starting structure with bonded anions, 0.29 eV higher (its largest move is O's 1.07 Å, its shortest new contact is O–O at 1.30 Å and its highest filled level lies about 1.7 eV above the valence band); P2 from a starting structure with bonded anions, 0.42 eV higher (its largest move is O's 1.41 Å, its shortest new contact is O–O at 1.23 Å and its highest filled level lies about 0.3 eV above the valence band); P2 from a starting structure with an anion in the empty site, 0.46 eV higher; P1 from a pushed guess, 0.54 eV higher; P3 from a starting structure with bonded anions, 0.78 eV higher; P3 from a starting structure with bonded anions, 0.85 eV higher; P1 from a starting structure with an anion in the empty site, 0.94 eV higher; P3 from a starting structure with an anion in the empty site, 0.96 eV higher; P1 from a starting structure with bonded anions, 1.00 eV higher; P1 from a starting structure with bonded anions, 1.05 eV higher; P1 from a starting structure with bonded anions, 1.13 eV higher; and 17 more.", "The remaining notes are on the crystal's structure and ground state.", "The magnetic order is undecided, since the lowest states are too close to rank with confidence."]}, "run_times": {"this_property": ["The learned potential PET-OMat, relaxations of a supercell with a vacancy (79 atoms, 3 defect positions): 2.9 min on 16 vCPUs (AMD EPYC).", "r²SCAN+U relaxation in a fixed cell, 34 runs (9 k-points, spin-polarised): from 58 s (79 atoms, 8 steps) to 4.7 min (79 atoms, 18 steps) on 16 vCPUs (AMD EPYC), summing to 83 min.", "r²SCAN+U single point, 7 runs (spin-polarised): from 12 s (40 atoms, 18 k-points) to 4.3 min (79 atoms, 9 k-points) on 16 vCPUs (AMD EPYC), summing to 11 min.", "Together these used 26 vCPU-hours.", "Its runs, timed or not, include those on the perfect crystal, but not any shared ones behind its element's energy."]}}